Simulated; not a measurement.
{"formula": "Al2AmBr8", "space_group": "P2/c", "property": "magnetic ground state among collinear orders", "method": {"name": "r²SCAN+rVV10", "program": "dft", "known_error": "On compounds of Ce, Yb and the actinides in our tests, it told rightly whether a magnet has a net moment or is an antiferromagnet in 29 of 41, and gave moments to 30 of 43 that have no magnetic order."}, "notes": ["The moments are spins alone, and a site's is that within a sphere whose radius is about 0.4 of its atom's shortest bond.", "The values with spin–orbit coupling rest on a further run, with no atom moved and the spins started along c. All the others leave it out.", "Nearly all the compounds of Am from which the hull is built are copies of like elements' compounds, so a missing competing phase is likelier than usual.", "In our tests against measurement, r²SCAN bound trivalent americium too weakly, by about 0.8 eV for each Am atom, and tetravalent by 0.4. So it can make americium divalent where it really isn't.", "r²SCAN puts the filled 5f levels of americium too high and the empty ones too low, so the real gap may be much wider than r²SCAN's, as it was by 1.5 to 2 eV in our tests of three dioxides.", "With spin–orbit coupling a gap in r²SCAN+rVV10 is usually too narrow, so it needn't be nearer the real one than the gap without."], "caution": "Some of these results are doubtful; see the notes after them.", "structure": {"cell": {"a": 7.124, "b": 7.328, "c": 13.472, "beta": 92.56}, "sites": [["Al", "4g", 0.1756, 0.2459, 0.4141], ["Am", "2e", 0, 0.6642, 0.25], ["Br", "4g", 0.1324, 0.3312, 0.1187], ["Br", "4g", 0.2646, 0.0106, 0.828], ["Br", "4g", 0.2344, 0.172, 0.5796], ["Br", "4g", 0.3509, 0.4965, 0.3679]], "relaxed_in": "r²SCAN+rVV10", "starting_structure": "a guess, made by putting other elements into another crystal's structure, with its cell estimated from like compounds, by learned potentials and a fit to DFT's volumes"}, "values": {"magnetic_order": "ferromagnetic", "kind_of_order_is_decided_in_this_method": false, "net_moment_μB_per_formula_unit": 7.0, "magnetisation_T": 0.23, "site_moments_μB": {"Am": 6.71}, "with_spin_orbit": {"sizes_of_spin_moments_μB": {"Am": 6.55}, "net_spin_moment_μB_per_formula_unit": 6.87}, "without_it_on_the_same_k_points": {"sizes_of_spin_moments_μB": {"Am": 6.71}, "net_spin_moment_μB_per_formula_unit": 7.0}, "list_of_orders": [{"order": "parallel spins", "energy_meV_per_magnetic_atom": 0}, {"order": "spins opposed in all of the Am–Am pairs at 7.12 Å, none at 7.15 Å and none at 7.33 Å", "energy_meV_per_magnetic_atom": 0.0}, {"order": "spins opposed in none of the Am–Am pairs at 7.12 Å, half at 7.15 Å and none at 7.33 Å", "energy_meV_per_magnetic_atom": 0.2}, {"order": "spins opposed in all of the Am–Am pairs at 7.12 Å, half at 7.15 Å and none at 7.33 Å", "energy_meV_per_magnetic_atom": 0.2}]}, "ground_state": {"method": "r²SCAN+rVV10", "program": "dft", "energy_above_hull_meV_per_atom": 0}, "notes_on_the_results": {"notes": ["By their coarse meshes of k-points, the list's energies can be several meV off.", "The magnetic order is undecided, since the lowest states are too close to rank with confidence. One of them has opposed spins and no net moment, and the values are for another. The spins lie 7.1 Å or more apart and hardly couple, so they would be paramagnetic at all but the lowest temperatures.", "This is the lowest state found from 17 collinear starts. The list's distances and energies, per Am, are from rougher runs with fewer k-points, on the structure relaxed from parallel spins. With the full k-points, and relaxed only where that promised a gain, the best other state lies 0.1 meV per Am higher. The gap depends on the order: in r²SCAN+rVV10 and on the same k-points, another state, with opposed spins and no net moment, has a gap that is 0.09 eV wider. The list leaves out further states, from +0.3 up."]}}